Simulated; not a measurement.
{"formula": "Y3CoGa3", "space_group": "C2/m", "property": "altermagnetism and spin splitting", "method": {"name": "r²SCAN", "program": "dft", "known_error": "Its classing of a given order agreed with a second analysis for all 137 antiferromagnets in our tests, so it is as sure as the calculated order and structure."}, "notes": ["In the calculated order, spins are opposed in half of the Co–Co pairs at 3.32 Å and in all at 4.29 Å. The real crystal's pattern can be another.", "The remaining notes are on the crystal's structure and ground state.", "r²SCAN puts the magnetic metals Cr, Fe and Co too low in energy beside many of their compounds, so one that has been made can seem unstable, most of all where that element is among its competing phases.", "r²SCAN can give a metal moments that are too large, or that the real one lacks, and can choose the wrong order."], "caution": "The crystal's structure or ground state is in some doubt; see the notes after the results.", "structure": {"cell": {"a": 10.698, "b": 4.287, "c": 14.121, "beta": 110.99}, "sites": [["Y", "4i", 0.0369, 0, 0.385], ["Y", "4i", 0.1014, 0, 0.9225], ["Y", "4i", 0.2476, 0, 0.2314], ["Co", "4i", 0.2575, 0, 0.5918], ["Ga", "4i", 0.3567, 0, 0.4563], ["Ga", "4i", 0.3889, 0, 0.9228], ["Ga", "4i", 0.4552, 0, 0.7616]], "relaxed_in": "r²SCAN", "starting_structure": "a calculated one from the Alexandria database"}, "values": {"is_altermagnet": false, "largest_spin_moment_within_a_sphere_μB": 1.54}, "ground_state": {"method": "r²SCAN", "program": "dft", "energy_above_hull_meV_per_atom": 42, "magnetic_order": "antiferromagnetic"}, "notes_on_the_results": {"notes": ["It isn't an altermagnet, since a translation takes one spin's atoms to the other's, which makes the two spins' bands the same at every k-point. None of the orders that were searched is one.", "The remaining notes are on the crystal's structure and ground state.", "A non-collinear magnetic order, of which none was calculated, is likely to be lower.", "In its magnetic order, a distortion shifts atoms by up to 0.04 Å, which is averaged out in the structure that is given."]}}